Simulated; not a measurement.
{"formula": "Ca4Sn3GeN8", "space_group": "R-3m", "property": "relaxed structure and formation energy", "method": {"name": "r²SCAN", "program": "dft", "known_error": "On compounds other than oxides and halides in our tests, it missed measured formation enthalpies by 0.06 eV per atom and volumes by 1.6% on average. Its competing phases and elements may have used any of our builds. Put on one zero, their energies agreed within 0.13 meV per atom in nine of ten, but about one magnetic run in fifty ended in another state."}, "notes": ["A learned potential took the relaxation's first steps, and DFT finished it. No distortion of lower symmetry was looked for, except any that an order of spins or orbitals brings, so the crystal may be unstable against one.", "The values with spin–orbit coupling rest on a further run, with no atom moved. All the others leave it out.", "The hull is built from a list of measured and predicted phases of these elements, in the same method. Most of those were relaxed by a learned potential and then loosely by DFT, which in a few left the potential's cell as it was.", "A label such as Ca1 counts that element's sites, in the structure's order.", "Our list of phases has no other structure of this formula, so none was compared.", "The gap in r²SCAN is typically 20 to 30% too narrow, by our tests."], "caution": "Some of these results are doubtful; see the notes after them.", "structure": {"cell": {"a": 6.531, "c": 16.426}, "sites": [["Ca", "3a", 0, 0, 0], ["Ca", "9e", 0.5, 0, 0], ["Sn", "9d", 0.5, 0, 0.5], ["Ge", "3b", 0, 0, 0.5], ["N", "6c", 0, 0, 0.2392], ["N", "18h", 0.1616, 0.8384, 0.5708]], "relaxed_in": "r²SCAN", "before_relaxation": {"source": "a calculated one from the Alexandria database", "space_group": "R-3m", "cell": {"a": 6.603, "c": 16.553}, "sites": [["Ca", "3a", 0, 0, 0], ["Ca", "9e", 0.5, 0, 0], ["Sn", "9d", 0.5, 0, 0.5], ["Ge", "3b", 0, 0, 0.5], ["N", "6c", 0, 0, 0.2397], ["N", "18h", 0.1616, 0.8384, 0.5714]]}}, "values": {"formation_energy_eV_per_atom": -0.553, "energy_above_hull_meV_per_atom": 102, "cohesive_energy_eV_per_atom": 4.32, "band_gap_eV": 1.87, "density_g_per_cm3": 5.76, "volume_Å3_per_atom": 12.64, "magnetic_order": "none", "formation_energy_with_spin_orbit_eV_per_atom": -0.549, "band_gap_with_spin_orbit_eV": 1.86, "dimensions_of_bonding": 3, "is_polar": false, "nearest_neighbours_Å": {"Ge–N": 2.17, "Sn–N": 2.23, "Ca–N": 2.43}, "neighbours": {"Ca1": "6 N at 2.50 Å [CaN₆ octahedron, angles 85 to 95°]", "Ca2": "6 N (4 at 2.43 and 2 at 2.44 Å) [CaN₆ octahedron, angles 81 to 99°]", "Sn": "6 N (2 at 2.23 and 4 at 2.24 Å) [SnN₆ octahedron, angles 83 to 97°]", "Ge": "6 N at 2.17 Å [GeN₆ octahedron, angles 86 to 94°]", "N1": "3 Sn at 2.23 Å and 3 Ca at 2.44 Å", "N2": "1 Ge at 2.17 Å, 2 Sn at 2.24 Å and 3 Ca (2 at 2.43 and 1 at 2.50 Å)"}, "shortest_distances_of_other_pairs_Å": {"Ca–Ca": 3.27, "Sn–Sn": 3.27, "Sn–Ge": 3.27, "Ca–Sn": 3.32, "Ca–Ge": 3.32}, "lowest_mixture_of_other_formulas": [{"formula": "CaSnN2", "space_group": "R-3m", "share_of_atoms": 0.75, "formation_energy_eV_per_atom": -0.604, "structure_is_from": "Alexandria"}, {"formula": "CaGeN2", "space_group": "Pca2_1", "share_of_atoms": 0.25, "formation_energy_eV_per_atom": -0.807, "structure_is_from": "our own calculations"}], "energy_above_that_mixture_meV_per_atom": 102}, "notes_on_the_results": {"notes": ["Through its 6 N, Ca1 shares edges with 6 Ca and 6 Sn, and corners with 6 Ge. Through its 6 N, Ca2 shares edges with 6 Ca, 4 Sn and 2 Ge, and corners with 6 Sn. Through its 6 N, Sn shares edges with 6 Ca, 4 Sn and 2 Ge, and corners with 6 Ca. Through its 6 N, Ge shares edges with 6 Ca and 6 Sn, and corners with 6 Ca.", "The formation energy is relative to fcc Ca, grey Sn, diamond Ge and N₂ molecules.", "No moments survive from a start with parallel spins.", "Whether the band gap is direct is left open, since the calculated cell is nearly 4 copies of a smaller one, whose bands it folds together."]}, "run_times": {"relaxation_and_ground_state": ["The learned potential PET-MAD, first guess at the structure, which DFT may not use (16 atoms): 13 s on 4 vCPUs (Intel Xeon).", "r²SCAN single point, 3 runs (16 atoms): from 7 s (3×3×3 k-mesh) to 16 s (4×4×4 k-mesh, spin-polarised) on 4 vCPUs (AMD EPYC), summing to 37 s.", "r²SCAN relaxation (16 atoms, 4×4×4 k-mesh, 5 steps): 15 s on 4 vCPUs (AMD EPYC).", "r²SCAN single point with band energies, 2 runs (16 atoms, 4×4×4 k-mesh): 15 s (bands at 50 k-points) and 15 s (bands at 17 k-points) on 4 vCPUs (AMD EPYC).", "r²SCAN+SOC single point with band energies (16 atoms, 3×3×3 k-mesh, bands at 9 k-points): 8 s on 16 vCPUs (AMD EPYC).", "Together these used 8.5 vCPU-minutes."]}}